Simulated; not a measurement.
{"formula": "C15H13MnNO5", "space_group": "P-1", "property": "magnetic ordering temperature, exchange couplings and magnons", "method": {"name": "r²SCAN+rVV10 fit to collinear orders' energies, with a classical Monte Carlo", "program": "The DFT code and UppASD 6.0.2", "known_error": "On insulators in our tests, it came within a quarter of the measured ordering temperature for 8 of 17, and was mostly too high."}, "notes": ["These values belong to the calculated collinear order, which may well not be the real one, and another order would have others.", "The couplings are from the energies of collinear orders, with the relaxed crystal held. 12 runs were made, in cells of up to 140 atoms. The k-meshes have 8 to 16 points.", "The model leaves out anisotropy, which can hold a collinear order against a small gain.", "The Curie–Weiss temperature is much rougher than an ordering temperature, and can have the wrong sign where couplings compete.", "A coupling's neighbours are the number of such pairs that an atom of its first site has, on average.", "With the same couplings, quantum spins S would have mean-field and Curie–Weiss temperatures (S + 1)/S times as large as these classical ones.", "For Cr, Mn, Fe and Ni, r²SCAN's couplings are about 1.2 to 2.2 times too strong (judging by Alaei et al., arXiv:2504.15764). Classical spins order too low, which partly hides that in the temperature.", "An element's sites are numbered as they come in the structure.", "The remaining notes are on the crystal's structure and ground state.", "Without a U, the gap in r²SCAN+rVV10 of a compound with moments on an open d shell can be several times too narrow.", "r²SCAN+rVV10 can choose the wrong magnetic order, or give one to a crystal that really has none."], "caution": "Some of these results are doubtful; see the notes after them.", "values": {"curie_temperature_K": null, "mean_field_temperature_K": null, "curie_weiss_temperature_K": -19, "model_keeps_the_order": false, "magnon_bandwidth_meV": null, "mean_spins_with_what_they_induce_μB": {"Mn1": 5.0, "Mn2": 5.0}, "chief_couplings": [{"pair": "Mn1–Mn2", "distance_Å": 3.65, "neighbours": 2, "spins": "opposed", "J_meV": -1.87}, {"pair": "Mn1–Mn2", "distance_Å": 10.49, "neighbours": 2, "spins": "opposed", "J_meV": -0.22}, {"pair": "Mn1–Mn1", "distance_Å": 10.17, "neighbours": 2, "spins": "parallel", "J_meV": -0.63}]}, "structure": {"cell": {"a": 7.309, "b": 10.172, "c": 10.779, "alpha": 114.18, "beta": 104.28, "gamma": 96.36}, "sites": [["N", "2i", 0.1793, 0.7281, 0.9227], ["H", "2i", 0.0918, 0.577, 0.4826], ["H", "2i", 0.0222, 0.6849, 0.7185], ["H", "2i", 0.032, 0.7257, 0.4474], ["H", "2i", 0.0802, 0.3127, 0.8097], ["H", "2i", 0.192, -0.005, 0.3389], ["H", "2i", 0.2374, 0.661, 0.4156], ["H", "2i", 0.2513, 0.2883, 0.4607], ["H", "2i", 0.3614, 0.5678, 0.1972], ["H", "2i", 0.2028, 0.3889, 0.0818], ["H", "2i", 0.3585, 0.0496, 0.5938], ["H", "2i", 0.3395, 0.7686, 0.1254], ["H", "2i", 0.3637, 0.5205, 0.6935], ["H", "2i", 0.4299, 0.4304, 0.0641], ["Mn", "1a", 0, 0, 0], ["Mn", "1d", 0.5, 0, 0], ["C", "2i", 0.0342, 0.4811, 0.7414], ["C", "2i", 0.0869, 0.626, 0.4095], ["C", "2i", 0.0731, 0.6327, 0.7854], ["C", "2i", 0.0932, 0.0321, 0.6432], ["C", "2i", 0.1095, -0.0034, 0.4103], ["C", "2i", 0.1096, 0.4307, 0.8409], ["C", "2i", 0.1916, 0.0637, 0.7962], ["C", "2i", 0.2015, 0.0285, 0.552], ["C", "2i", 0.2215, 0.5307, 0.9816], ["C", "2i", 0.2534, 0.6808, 0.0205], ["C", "2i", 0.3083, 0.4779, 0.088], ["C", "2i", 0.3596, 0.3818, 0.4788], ["C", "2i", 0.3682, 0.2326, 0.23], ["C", "2i", 0.4225, 0.5103, 0.6081], ["C", "2i", 0.4368, 0.3709, 0.3698], ["O", "2i", 0.0949, 0.1028, 0.8821], ["O", "2i", 0.2008, 0.1546, 0.1975], ["O", "2i", 0.2146, 0.8724, 0.9632], ["O", "2i", 0.3638, 0.049, 0.8277], ["O", "2i", 0.4803, 0.2047, 0.1559]], "relaxed_in": "r²SCAN+rVV10", "starting_structure": "a measured one from the Crystallography Open Database"}, "ground_state": {"method": "r²SCAN+rVV10", "program": "dft", "energy_above_hull_meV_per_atom": 205, "magnetic_order": "ferrimagnetic"}, "notes_on_the_results": {"notes": ["They are fitted to E = −Σ J e·e over pairs of unit vectors, so a positive J favours parallel spins. There are 5 couplings, out to 10.5 Å, which take in those of longer bonds. Of the couplings, 2 are too small to tell from none, and taken as none. The fit misses the energies by 0.13 meV per spin, where those energies span 4.5 meV per spin. So large a misfit could hide weak couplings that matter, so the results are rough.", "All of one atom's couplings add up to: Mn1 +2.93, Mn2 +4.19 meV. In such a sum each counts as positive where it favours this order. In the model, parallel spins lie 4.2 meV per spin above this order, with the structure held.", "Cooled in UppASD, the model ends in another collinear order, 0.63 meV per spin below this order. That gain is 26.0% of the cooled state's energy. In that state the Mn1–Mn1 pairs at 10.17 Å that are parallel in this order have a mean cosine of −1.00.", "In a classical Monte Carlo (UppASD) the cooled state orders at 10 K, against 19 K in mean field. Since that state isn't the collinear order that was calculated, neither of its temperatures is given as a value. The order's stiffness depends on distant couplings, which stand in for all longer ones, so the Monte Carlo's figure is rough.", "The remaining notes are on the crystal's structure and ground state.", "Its opposed Mn moments are equal, as in an antiferromagnet, and it counts as ferrimagnetic only because no symmetry relates their sites."]}, "run_times": {"this_property": ["r²SCAN+rVV10 single point, 12 runs (spin-polarised): from 20 s (70 atoms, 16 k-points) to 48 s (140 atoms, 8 k-points) on 16 vCPUs (AMD EPYC), summing to 6.5 min.", "UppASD, classical Heisenberg Monte Carlo temperature scan with the model's ground state (2 spins and 5 couplings per cell, supercells of some thousands of spins): 34 s on 16 vCPUs (AMD EPYC).", "Together these used 1.9 vCPU-hours."]}}